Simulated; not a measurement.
{"formula": "CoAsO4", "space_group": "Imma", "property": "orbital make-up of the electronic states", "method": {"name": "r²SCAN+U (U = 2.3 eV on Co), with Löwdin's projections of the states", "program": "our DFT code", "known_error": "In our tests on eleven compounds of Cr to Ni, VASP's U, which acts on other orbitals than our DFT code's, gave the d states 1 to 9 points more of the valence edge, in one made the lowest empty state another band's, and moved the d states' centre up by up to 0.4 eV and the anion's p down by up to 0.6 in the five where those were compared, while another choice of orbitals often changes a share by 10 to 60% of itself."}, "notes": ["Our DFT code projects the states on free atoms' orbitals, made orthogonal by Löwdin's method, and our own script averages over energy, so counts and shares are approximate.", "A shell's centre is the mean energy of the middle 80% of its filled states, over all its element's atoms, and its marks are the means around their 10% and 90% points. Its count includes its share of the bonds, so a formally empty shell has one too.", "What a shell has below the lowest energy that is counted, as in the 2s bands of N, O and F, is left out, so its count can be short.", "Energies are from the valence-band top, and states are counted down to −12 eV, or −17 for As 4s. A shell may have gaps between its marks, so its centre is a mean and needn't be a level. Weight in a distant band can pull a mark far out, and the centre too.", "The U lowers the filled states of the shell that it acts on and raises the empty ones, so these figures depend on its size.", "The shares of the highest filled and the lowest empty state are means over any states that are degenerate with them. Those within 0.3 eV can differ, since a flatter band nearby can outweigh that state.", "The rest of the states lies in shells that aren't named, such as most elements' outer s, or in no orbital, as between the atoms. Most metals' empty p shells aren't projected on, so their neighbours' counts and shares take in part of that weight.", "The remaining notes are on the crystal's structure and ground state.", "In a compound of low-spin Fe, Co or Ni without moments, the gap in r²SCAN+U can be too wide as well as too narrow."], "caution": "The crystal's structure or ground state is in some doubt; see the notes after the results.", "values": {"filled_shells": {"Co 3d": {"electrons_per_atom": 7.2, "centre_eV": -1.82, "lower_mark_eV": -4.8, "upper_mark_eV": -0.4}, "As 4s": {"electrons_per_atom": 0.7, "centre_eV": -9.58, "lower_mark_eV": -10.7, "upper_mark_eV": -5.6}, "As 4p": {"electrons_per_atom": 1.2, "centre_eV": -5.8, "lower_mark_eV": -7.2, "upper_mark_eV": -3.1}, "O 2p": {"electrons_per_atom": 4.8, "centre_eV": -3.23, "lower_mark_eV": -6.6, "upper_mark_eV": -0.8}}, "shares_within_0.3_eV_of_the_valence_band_top_percent": {"O 2p": 53, "Co 3d": 45, "the rest": 2}, "shares_within_0.3_eV_of_the_conduction_band_bottom_percent": {"Co 3d": 70, "O 2p": 20, "As 4p": 3, "the rest": 7}, "shares_of_the_highest_filled_state_percent": {"O 2p": 58, "Co 3d": 41, "the rest": 1}, "shares_of_the_lowest_empty_state_percent": {"Co 3d": 73, "O 2p": 15, "As 4p": 4, "the rest": 8}}, "structure": {"cell": {"a": 5.643, "b": 5.616, "c": 7.886}, "sites": [["Co", "4c", 0.25, 0.25, 0.25], ["As", "4a", 0, 0, 0], ["O", "8h", 0, 0.0236, 0.2282], ["O", "8i", 0.2238, 0.25, 0.0076]], "relaxed_in": "r²SCAN+U (U = 2.3 eV on Co)", "starting_structure": "a calculated one from the Alexandria database"}, "ground_state": {"method": "r²SCAN+U", "program": "our DFT code", "energy_above_hull_meV_per_atom": 86, "magnetic_order": "none"}, "notes_on_the_results": {"notes": ["The remaining notes are on the crystal's structure and ground state.", "Another structure of this formula, one built by analogy with a form of RhAsO₄, in space group I4_1md, lies 57 meV per atom below the crystal."]}, "run_times": {"this_property": ["Our DFT code, r²SCAN+U single point with density of states (12 atoms, 7×7×7 k-mesh, 14×14×14 k-mesh for the density of states): 34 s on 16 vCPUs (Intel Xeon)."]}}